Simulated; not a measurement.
{"formula": "As2Se2S", "space_group": "C2/m", "property": "point defect", "of": {"defect": "As vacancy", "site": ["As", "4i", 0.1076, 0, 0.4223]}, "method": {"name": "HSE06 supercell at one k-point, with the atoms held where r²SCAN+rVV10 left them after a search in PBEsol, and corrected for its size", "program": "VASP 6.6.1, with our DFT code for the band gap and the permittivities, and pydefect 0.10.1 for the correction", "known_error": "This sort of defect wasn't checked systematically, but donors' levels deeper than 0.1 eV were 0.3 eV from measured ones on average, and anion vacancies' 0.5 eV."}, "notes": ["Charges from +1 to −3 were calculated, in a supercell of 50 atoms whose images lie 9.5 Å apart. There, at one mean-value k-point, away from Γ, VASP relaxed 23 defect structures with PBEsol, and then, with r²SCAN+rVV10, the best at each charge that the defect held. A relaxation stops, often at its first step in the second functional, once it is predicted to gain under 4 meV more in the first or 8 meV in the second, and that gain is counted. One that runs out of steps may have up to 50 meV left. The size correction (after Kumagai and Oba) uses a static permittivity of 11 to 180 by axis. Of two sites it is on the one that is lowest at a charge of −3, by 0.11 eV in PBEsol. Its other charges were started only there, and on another site its levels may differ.", "At a charge of −1 or above, the vacancy's holes can bond the anions around it in many ways. So further starting structures brought those anions together, or moved one towards the empty site. The most promising new structures, if any, were also relaxed in r²SCAN+rVV10, and count where it finds them clearly lower. A still lower one isn't ruled out.", "Only the nearest neighbours are listed, so longer bonds may be left out."], "caution": "The crystal's structure or ground state is in some doubt; see the notes after the results.", "values": {"host_band_gap_eV": 1.11, "stable_charges": [1, -3], "further_charges_may_be_stable": true, "transition_levels": [{"charges": "+1/-3", "above_valence_band_eV": 0.59, "below_conduction_band_eV": 0.52}]}, "structure": {"cell": {"a": 13.73, "b": 3.672, "c": 9.455, "beta": 95.85}, "sites": [["As", "4i", 0.1076, 0, 0.4223], ["As", "4i", 0.2938, 0, 0.8689], ["Se", "4i", 0.2672, 0, 0.3302], ["Se", "4i", 0.4758, 0, 0.7204], ["S", "4i", 0.1431, 0, 0.9568]], "relaxed_in": "r²SCAN+rVV10", "starting_structure": "a calculated one, made by putting other elements into a structure from the Materials Project or the Crystallography Open Database and relaxing it with the learned potential PET-OMat"}, "ground_state": {"method": "r²SCAN+rVV10", "program": "our DFT code", "energy_above_hull_meV_per_atom": 36, "magnetic_order": "none"}, "notes_on_the_results": {"notes": ["VASP then ran HSE06 on five of the defect's structures and on the perfect cell, with the atoms held. Those are the states that were stable in r²SCAN or might become so, and the hybrid hasn't tested any other charge. The valence-band top is the perfect cell's highest level, moved by r²SCAN's step from its k-point to the true top, and the gap of 1.1 eV is HSE06's by our DFT code.", "As the Fermi level rises through the gap, the defect's charge goes from +1 to −3. (+1/−3) lies 0.59 eV above the valence-band top and 0.52 eV below the conduction-band bottom. It takes more than one electron at once (negative U), and there the charge 0 lies 0.42 eV higher, −1 lies 0.07 eV higher and −2 lies 0.56 eV higher by a hydrogen-like estimate.", "Counting from the valence-band top, the study from r²SCAN+rVV10's energies, in the same gap, has (+1/−3) at 0.43 eV.", "At a charge of −3, its 3 nearest Se (at first 2.44 to 2.49 Å away) move by under 0.05 Å on average. At a charge of +1, one Se atom nearby moves 2.3 Å, into the empty site, and then has 2 Se at 2.37 Å.", "The remaining notes are on the crystal's structure and ground state.", "Another structure of this formula, one from our own calculations in space group P1, whose strongest bonds, judged by their lengths, form layers, lies 34 meV per atom below the crystal.", "At its size, the gap in r²SCAN+rVV10 is typically 20 to 40% too narrow, by our tests, and can be under half the real one."]}, "run_times": {"this_property": ["Our DFT code, r²SCAN single point, 2 runs (10 atoms): 9 s (40 k-points) and 16 s (160 k-points) on 4 vCPUs (AMD EPYC).", "Our DFT code, r²SCAN single point with band energies (10 atoms, 108 k-points, bands at 159 k-points): 14 s on 16 vCPUs (AMD EPYC).", "Our DFT code, r²SCAN single point with band energies, 4 runs (10 atoms): from 14 s (108 k-points, bands at 20 k-points) to 19 s (96 k-points, bands at 4 k-points) on 4 vCPUs (AMD EPYC), summing to 66 s.", "Our DFT code, HSE06 single point with band energies (10 atoms, 81 k-points, bands at 10 k-points): 3.9 min on 16 vCPUs (AMD EPYC).", "Our DFT code, r²SCAN DFPT Γ-point phonons, permittivity and Born charges with their ground state (10 atoms, 108 k-points, 525-point k-mesh for the density and further k-points of its own for the field's response): 4.3 min on 16 vCPUs (AMD EPYC).", "Our DFT code, r²SCAN DFPT Γ-point phonons with their ground state (10 atoms, 432 k-points): 2.0 min on 16 vCPUs (AMD EPYC).", "pydefect, finite-size charge corrections, 28 runs: 3 to 4 s each on 4 vCPUs (AMD EPYC), summing to 99 s.", "Its runs, timed or not, include those on the perfect crystal, and the semilocal search for the defect's structures."]}}